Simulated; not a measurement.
{"formula": "BaTi3Nb4O17", "space_group": "Cmcm", "property": "electric field gradients and quadrupole couplings", "method": {"name": "r²SCAN", "program": "dft", "known_error": "In our tests on 74 crystals, 83 quadrupole couplings of various elements lay typically 10% from the measured ones, and within 25% four times in five, though small ones can be far off."}, "notes": ["The gradients are for atoms at rest. Vzz is the tensor's principal value of largest size. A coupling is the size of eQVzz/h, for the isotope's tabulated quadrupole moment Q (Stone, IAEA, INDC(NDS)-0833, 2021). A site's number counts its element's sites in the structure's order.", "The remaining notes are on the crystal's structure and ground state.", "The gap in r²SCAN is typically 20 to 30% too narrow, by our tests."], "caution": "Some of these results are doubtful; see the notes after them.", "structure": {"cell": {"a": 6.643, "b": 8.989, "c": 21.179}, "sites": [["Ba", "4c", 0, 0.476, 0.25], ["Ti", "4a", 0, 0, 0], ["Ti", "8f", 0, 0.3868, 0.5563], ["Nb", "8f", 0, 0.1557, 0.6596], ["Nb", "8f", 0, 0.2355, 0.1052], ["O", "4c", 0, 0.7973, 0.25], ["O", "8f", 0, 0.0482, 0.1633], ["O", "8f", 0, 0.1674, 0.5628], ["O", "8f", 0, 0.3849, 0.6398], ["O", "8f", 0, 0.394, 0.043], ["O", "16h", 0.1949, 0.1115, 0.0506], ["O", "16h", 0.2034, 0.3181, 0.158]], "relaxed_in": "r²SCAN", "starting_structure": "a calculated one from the Open Quantum Materials Database"}, "values": {"sites": {"Ba": {"Vzz_1e21_V_per_m2": -21.0, "asymmetry": 0.79, "isotope": "137Ba", "quadrupole_coupling_size_MHz": 120, "highest_NQR_line_MHz": 65.8}, "Ti1": {"Vzz_1e21_V_per_m2": 2.23, "asymmetry": 0.92, "isotope": "49Ti", "quadrupole_coupling_size_MHz": 13.3, "highest_NQR_line_MHz": 2.59}, "Ti2": {"Vzz_1e21_V_per_m2": -4.73, "asymmetry": 0.4, "isotope": "49Ti", "quadrupole_coupling_size_MHz": 28.3, "highest_NQR_line_MHz": 5.96}, "Nb1": {"Vzz_1e21_V_per_m2": -5.65, "asymmetry": 0.62, "Vzz_axis": "at 12° to its shortest bond (to O)", "isotope": "93Nb", "quadrupole_coupling_size_MHz": 43.7, "highest_NQR_line_MHz": 7.05}, "Nb2": {"Vzz_1e21_V_per_m2": -3.14, "asymmetry": 0.65, "Vzz_axis": "at 46° to its shortest bond (to O)", "isotope": "93Nb", "quadrupole_coupling_size_MHz": 24.3, "highest_NQR_line_MHz": 3.91}, "O1": {"Vzz_1e21_V_per_m2": 1.54, "asymmetry": 0.13, "isotope": "17O", "quadrupole_coupling_size_MHz": 0.951, "highest_NQR_line_MHz": 0.284}, "O2": {"Vzz_1e21_V_per_m2": -1.39, "asymmetry": 0.62, "isotope": "17O", "quadrupole_coupling_size_MHz": 0.862, "highest_NQR_line_MHz": 0.243}, "O3": {"Vzz_1e21_V_per_m2": 2.51, "asymmetry": 0.91, "isotope": "17O", "quadrupole_coupling_size_MHz": 1.55, "highest_NQR_line_MHz": 0.416}, "O4": {"Vzz_1e21_V_per_m2": 1.76, "asymmetry": 0.2, "isotope": "17O", "quadrupole_coupling_size_MHz": 1.09, "highest_NQR_line_MHz": 0.325}, "O5": {"Vzz_1e21_V_per_m2": -1.81, "asymmetry": 0.97, "isotope": "17O", "quadrupole_coupling_size_MHz": 1.12, "highest_NQR_line_MHz": 0.297}, "O6": {"Vzz_1e21_V_per_m2": 3.11, "asymmetry": 0.82, "isotope": "17O", "quadrupole_coupling_size_MHz": 1.93, "highest_NQR_line_MHz": 0.524}, "O7": {"Vzz_1e21_V_per_m2": -1.39, "asymmetry": 0.61, "isotope": "17O", "quadrupole_coupling_size_MHz": 0.863, "highest_NQR_line_MHz": 0.243}}}, "ground_state": {"method": "r²SCAN", "program": "dft", "energy_above_hull_meV_per_atom": 15, "magnetic_order": "none"}, "notes_on_the_results": {"notes": ["By Löwdin's projections, Nb1's d orbitals hold 3.02 electrons, and dxy + dx²−y² − (dxz + dyz)/2 − dz² is −0.10, with z along the axis of Vzz; Nb2's d orbitals hold 2.97 electrons, and dxy + dx²−y² − (dxz + dyz)/2 − dz² is +0.02, with z along the axis of Vzz. These counts move charge from anions to cations, so they compare only between sites with like neighbours, and to about 0.03 electron. A positive imbalance makes Vzz more positive, but uneven p orbitals, which aren't counted, often outweigh it.", "Where the asymmetry is near 1, Vzz's sign and axis say little."]}, "run_times": {"this_property": ["r²SCAN single point with electric field gradients (50 atoms, 72 k-points): 23 s on 16 vCPUs (AMD EPYC).", "r²SCAN single point (50 atoms, 72 k-points): 40 s on 16 vCPUs (AMD EPYC).", "Together these used 17 vCPU-minutes."]}}